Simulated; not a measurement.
{"formula": "Ba3Cu3Sc3InO12", "space_group": "I222", "property": "band gap", "method": {"name": "HSE06, without phonons or spin–orbit coupling", "program": "dft", "known_error": "In our tests on nine magnetic oxides of copper, HSE06's gap was always wider than the measured one, by 1.4 eV on average."}, "notes": ["The least direct gap is taken within one spin.", "Excitations within a partly filled d shell can absorb light far below this gap.", "HSE06 with spin–orbit coupling isn't set up here for magnets.", "Spin–orbit coupling, which is left out, may change this gap.", "Coordinates of k are in the reciprocal axes of the conventional cell.", "The remaining notes are on the crystal's structure and ground state.", "r²SCAN can choose the wrong magnetic order, or give one to a crystal that really has none."], "caution": "The crystal's structure or ground state is in some doubt; see the notes after the results.", "structure": {"cell": {"a": 8.416, "b": 11.935, "c": 12.008}, "sites": [["Ba", "4e", 0.2515, 0, 0], ["Ba", "8k", 0.2493, 0.2232, 0.2783], ["Cu", "2c", 0, 0, 0.5], ["Cu", "2d", 0, 0.5, 0], ["Cu", "8k", 0.248, 0.1056, 0.6029], ["Sc", "4g", 0, 0.2404, 0], ["Sc", "4h", 0.5, 0.2433, 0], ["Sc", "4i", 0, 0, 0.2416], ["In", "4j", 0, 0.5, 0.2578], ["O", "8k", 0.0009, 0.1274, 0.1276], ["O", "8k", 0.0018, 0.3685, 0.3745], ["O", "8k", 0.0187, 0.1151, 0.6149], ["O", "8k", 0.0221, 0.3844, 0.1136], ["O", "8k", 0.2461, 0.0032, 0.7334], ["O", "8k", 0.2493, 0.2641, 0.0008]], "relaxed_in": "r²SCAN", "starting_structure": "a calculated one from the Materials Project"}, "values": {"band_gap_eV": 3.03, "gap_type": "between opposite spins", "valence_top_at": "zone-boundary point k = (0, 0, 1)", "conduction_bottom_at": "Γ", "least_direct_gap_eV": 3.78, "least_direct_gap_at": "Γ", "band_gap_with_spin_orbit_eV": null, "sizes_of_the_largest_moments_within_atomic_spheres_μB": {"Cu": 0.68, "O": 0.17}}, "ground_state": {"method": "r²SCAN", "program": "dft", "energy_above_hull_meV_per_atom": 0, "band_gap_eV": 1.18, "magnetic_order": "ferromagnetic", "kind_of_order_is_decided_in_this_method": false}, "notes_on_the_results": {"notes": ["The valence top is in the majority spin, and the conduction bottom in the other.", "The remaining notes are on the crystal's structure and ground state.", "The magnetic order is undecided, since the lowest states are too close to rank with confidence.", "The gap depends on the order: in r²SCAN and on the same k-points, another state, with opposed spins and no net moment, has a gap that is 0.15 eV wider."]}, "run_times": {"this_property": ["HSE06 single point with band energies (44 atoms, 16 k-points, bands at 3 k-points, spin-polarised): 2.2 min on 32 vCPUs (AMD EPYC)."]}}